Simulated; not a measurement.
{"formula": "GeSi", "crystal": "ordered SiGe", "space_group": "F-43m", "property": "how much a point defect lowers the lattice thermal conductivity", "of": {"defect": "Zn on Ge's site", "site": "4a (0, 0, 0)", "charge": -1, "unpaired_electrons": 1, "masses_amu": {"Zn": 65.4, "Ge": 72.6}, "1e20_per_cm3_as_percent_of_the_atoms": 0.21}, "method": {"programs": "VASP 6.6.1, with our own scripts for the relaxations and force constants", "steps": ["The defect's spin and starting structure were taken from a separate search of ours in VASP, among several structures.", "The aim was to relax it in r²SCAN in supercells of 64 and 216 sites, and in HSE06 and PBEsol in 64, in a uniform background charge, and to take its force constants from moving the nearby atoms by ±0.02 Å, for its scattering of phonons. The runs have a cutoff of 420 eV and one k-point, away from Γ, but for r²SCAN's relaxation in the small supercell, which has 4 symmetric ones."], "sites_in_the_supercells": {"small": 64, "large": 216}}, "no_result": "Relaxed in r²SCAN, in the small supercell with 4 symmetric k-points, its highest filled level lies only 0.04 eV below the lowest empty one of that spin. Its vibrations would then mix those levels, which force constants don't describe.", "structure": {"host": {"cell_in_Å": {"r²SCAN": {"a": 5.553}, "HSE06": {"a": 5.546}, "PBEsol": {"a": 5.56}}, "sites_in_r²SCAN": [["Ge", "4a", 0.0, 0.0, 0.0], ["Si", "4c", 0.25, 0.25, 0.25]], "starting_structure": "a calculated one from the Materials Project"}}, "notes": ["VASP prints its BRMIX warning once in a charged cell's first, rough run, since that starts from neutral atoms' density. That one is harmless."], "run_times": ["r²SCAN relaxation in VASP (64 atoms): 909 s on 32 vCPUs (Intel Xeon)."]}